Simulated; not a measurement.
{"material": "amorphous SiO₂/largely crystalline HfO₂ with an oxide layer of 75% Be and 25% Li", "family": "dipole layers between amorphous silica and largely crystalline hafnia", "design": {"dopant": "Li", "codopant": "Be", "share": 75}, "added_cations_1e14_per_cm2": {"Be": 5.44, "Li": 1.81}, "method": "Learned potentials made this structure. NEP89 quenched the two films, and PET-MAD relaxed them, and then, with every mass set to 25 u, melted the middle of the stack at 5000 K, held it at 3200 K for 4.5 ps, cooled it to 1400 K in 9 ps and then to 100 K, and relaxed it. r²SCAN at 500 eV (PAW, Γ point, dipole correction) then relaxed it for up to 12 steps, towards 0.12 eV/Å. Atoms tagged 0 stayed where the potentials put them, and those tagged 2 moved as one body. The undoped stacks' and crystalline oxides' values were calculated beforehand in the DFT code, with the same PAW files. A threshold shift is the vacuum step of a blank, which is the same stack with a layer of HfO₂, less this stack's.", "check_against_measurements": "This method missed its check: for six elements, differences between mean shifts were 0.32 V off, where 0.25 was allowed and predicting no change gives 0.44. That supports a large change's direction, and not its size. The other quantities are unchecked. No measured shift was compared for Be. No measured shift was compared for Li.", "limits": "There is no silicon channel, gate metal or fixed charge, and the layer was put at the interface by hand. The potentials have no explicit long-range electrostatics. PET-MAD's energies favour large dipoles more than r²SCAN's do, so it probably exaggerates differences between layers. The slab's free faces can set its gap. The melt's height is fixed by an assumed volume for each oxide, which the added thickness mostly repeats.", "note": "This is one small glass. Its step scatters from glass to glass by 0.6 to 1.2 V, depending on the layer, so only the mean of many is a prediction. A state's shares are as the DFT code divides it among the atoms, and another division would give other shares.", "zero_of_the_shifts": "The blank only adds HfO₂ to HfO₂, which should shift nothing, yet its vacuum step lies 0.26 ± 0.05 V from that of the stack with no layer, for an unknown cause. So the zero of these shifts is unsure by about that much, and those from the blank were mostly more negative than the measured ones. This layer's mean shift is negative from the blank and positive from the stack with no layer, so the calculation doesn't show which way it moves a threshold.", "threshold_shift_of_all_cells_V": {"mean": -0.21, "standard_error": 0.079, "cells": 128, "mean_from_the_stack_with_no_layer": 0.055}, "r2SCAN": {"vacuum_step_hafnia_less_silica_eV": -1.114, "slab_gap_eV": 4.433, "highest_filled_state_shares": {"O": 0.95, "Si": 0.0, "Hf": 0.05, "Be": 0.0, "Li": 0.0}, "lowest_empty_state_shares": {"O": 0.39, "Si": 0.0, "Hf": 0.61, "Be": 0.0, "Li": 0.0}, "threshold_shift_V": -0.431, "largest_force_left_eV_per_angstrom": 0.074, "dopants": {"Be": {"effective_coordination_number": 2.95, "oxygen_bond_angstrom": 1.55, "share_of_its_oxygens_on_Si": 0.47, "share_of_its_oxygens_on_Hf": 0.59}, "Li": {"effective_coordination_number": 3.42, "oxygen_bond_angstrom": 1.96, "share_of_its_oxygens_on_Si": 0.43, "share_of_its_oxygens_on_Hf": 0.57}}, "Si_O_Si_bridges": 41, "oxygens_on_one_Si": 14, "O_O_bonds": 0}, "structure_from_the_learned_potentials": {"cell_angstrom": [10.5, 10.5, 28.0], "elements": "O Si Si Si O O O Si O O O O O O O Si O O Si Si O O Si O O Si O O Si O Si O Si O Si O O O Si O O O O O Si Si O O O Si O O O O Si O O Si O O O O O Si O Si O Si Si Si O O O O O Hf O Hf O O Hf Hf Hf Hf Hf O O O Hf O O O O Hf O Hf O O O O O O O O O O O O O Hf O Hf Hf O Hf Hf O O O O Hf Hf O O O Hf O O Hf O Hf Hf Hf O O O Hf O O O O Hf O O Be O Be Li O O Li Be O O Be Be O O Be", "tags": "111010100110101011000100100011101000011111101111011010101000010100111010111121111111212121222221221212221222122122211111211122211122221122122121111111111111111", "positions_angstrom": [[1.563, 9.844, 12.865], [5.943, 10.103, 10.147], [3.1, 6.227, 10.927], [6.634, 8.382, 7.678], [3.531, 3.793, 13.456], [3.826, 2.789, 8.993], [9.926, 0.413, 11.873], [9.465, 2.589, 8.446], [0.504, 2.255, 7.982], [0.599, 6.391, 15.343], [2.023, 6.905, 9.91], [0.215, 10.23, 7.939], [6.332, 9.458, 11.585], [9.564, 5.928, 6.258], [6.096, 1.271, 10.05], [0.152, 10.073, 6.304], [8.672, 4.281, 12.059], [5.282, 4.065, 11.36], [8.408, 1.641, 6.009], [4.251, 2.934, 7.453], [5.741, 6.997, 7.68], [4.277, 10.352, 9.987], [5.97, 5.375, 7.601], [7.142, 5.053, 6.537], [6.893, 6.085, 11.473], [5.689, 0.572, 6.271], [8.088, 7.968, 7.134], [10.138, 7.206, 8.569], [10.456, 1.644, 10.99], [2.758, 4.636, 11.116], [5.823, 5.311, 10.481], [8.391, 1.663, 7.644], [4.434, 1.556, 10.033], [6.766, 9.087, 9.12], [2.854, 0.858, 6.316], [1.548, 0.157, 5.644], [4.211, 0.313, 5.601], [1.219, 0.989, 10.156], [0.402, 7.083, 10.021], [0.31, 4.956, 13.327], [4.575, 6.311, 10.199], [9.739, 8.73, 13.316], [0.451, 3.026, 11.672], [4.683, 4.481, 7.154], [0.111, 9.443, 12.22], [5.956, 9.426, 13.167], [5.725, 0.42, 13.703], [9.295, 2.158, 9.981], [3.076, 2.492, 6.392], [9.968, 5.624, 14.534], [10.428, 5.698, 10.783], [6.43, 4.784, 9.036], [0.194, 8.454, 10.897], [9.149, 4.119, 8.049], [7.644, 5.345, 12.714], [2.651, 0.53, 7.927], [3.169, 6.952, 12.358], [9.586, 7.378, 7.035], [9.504, 0.503, 5.61], [8.792, 3.213, 5.61], [6.974, 1.133, 5.42], [3.728, 2.06, 11.417], [6.045, 9.573, 6.765], [3.785, 3.624, 11.882], [5.433, 1.809, 7.307], [8.686, 4.574, 6.555], [0.542, 0.99, 14.972], [9.49, 1.201, 15.458], [10.277, 4.495, 11.878], [1.196, 0.878, 8.561], [8.547, 2.135, 14.57], [10.424, 8.464, 6.138], [8.512, 2.561, 19.056], [8.789, 10.297, 15.72], [2.918, 3.102, 16.54], [6.68, 9.196, 18.372], [10.167, 1.302, 20.765], [1.733, 1.416, 16.73], [4.835, 7.924, 18.853], [6.676, 7.637, 17.032], [4.138, 4.349, 15.232], [10.038, 3.804, 18.437], [10.013, 9.266, 18.467], [4.814, 0.807, 15.389], [6.667, 5.081, 22.153], [1.463, 2.643, 18.739], [4.918, 9.033, 22.518], [4.817, 2.648, 18.831], [4.918, 7.665, 21.047], [1.083, 5.174, 18.242], [3.162, 3.831, 20.567], [6.667, 6.549, 20.759], [10.17, 3.83, 20.57], [10.166, 5.08, 22.156], [3.165, 1.302, 20.762], [7.352, 3.533, 15.31], [4.914, 3.784, 22.518], [1.419, 9.03, 22.519], [6.674, 4.636, 13.757], [10.166, 6.55, 20.763], [3.177, 8.069, 16.889], [1.419, 3.783, 22.53], [1.416, 0.972, 22.58], [8.417, 0.976, 22.579], [5.358, 2.677, 15.198], [8.413, 6.228, 22.577], [6.674, 3.828, 20.57], [4.918, 0.974, 22.572], [7.189, 2.485, 17.103], [4.917, 2.415, 21.046], [6.674, 9.078, 20.564], [1.422, 6.88, 17.112], [1.416, 7.664, 21.044], [1.416, 6.226, 22.577], [8.417, 7.667, 21.045], [3.051, 4.106, 18.379], [8.412, 4.977, 18.247], [7.205, 8.825, 14.085], [10.154, 7.875, 17.136], [1.264, 10.345, 17.914], [10.167, 10.327, 22.15], [3.218, 9.335, 18.463], [8.338, 0.019, 18.301], [8.64, 6.427, 13.617], [3.168, 6.55, 20.763], [6.669, 10.33, 22.149], [10.169, 9.079, 20.563], [5.08, 10.391, 18.971], [6.599, 4.008, 18.404], [8.372, 8.05, 19.008], [1.416, 2.417, 21.054], [8.419, 2.419, 21.052], [3.166, 10.326, 22.149], [8.422, 3.784, 22.528], [1.518, 7.988, 18.942], [9.921, 2.011, 16.929], [3.166, 5.079, 22.154], [6.67, 1.301, 20.759], [5.971, 4.809, 16.494], [4.918, 6.227, 22.58], [8.42, 9.033, 22.52], [4.919, 6.701, 17.113], [3.166, 9.078, 20.562], [4.889, 5.216, 18.658], [8.502, 8.054, 13.666], [9.047, 4.704, 15.486], [4.628, 1.194, 18.387], [8.422, 6.806, 17.547], [2.86, 0.62, 14.982], [3.609, 0.684, 17.33], [3.103, 8.937, 12.248], [1.664, 0.251, 14.095], [4.609, 8.623, 13.46], [6.177, 10.149, 16.372], [8.286, 1.553, 17.881], [4.094, 7.174, 13.622], [3.148, 5.49, 16.838], [4.454, 6.322, 14.859], [7.395, 9.748, 15.44]]}, "structure_after_r2SCAN": {"cell_angstrom": [10.5, 10.5, 28.0], "elements": "O Si Si Si O O O Si O O O O O O O Si O O Si Si O O Si O O Si O O Si O Si O Si O Si O O O Si O O O O O Si Si O O O Si O O O O Si O O Si O O O O O Si O Si O Si Si Si O O O O O Hf O Hf O O Hf Hf Hf Hf Hf O O O Hf O O O O Hf O Hf O O O O O O O O O O O O O Hf O Hf Hf O Hf Hf O O O O Hf Hf O O O Hf O O Hf O Hf Hf Hf O O O Hf O O O O Hf O O Be O Be Li O O Li Be O O Be Be O O Be", "tags": "111010100110101011000100100011101000011111101111011010101000010100111010111121111111212121222221221212221222122122211111211122211122221122122121111111111111111", "positions_angstrom": [[1.534, 9.864, 12.816], [5.964, 10.135, 10.124], [3.073, 6.233, 10.854], [6.634, 8.382, 7.678], [3.44, 3.87, 13.379], [3.826, 2.789, 8.993], [9.882, 0.405, 11.836], [9.465, 2.589, 8.446], [0.504, 2.255, 7.982], [0.53, 6.489, 15.236], [2.017, 6.934, 9.835], [0.215, 10.23, 7.939], [6.396, 9.521, 11.555], [9.564, 5.928, 6.258], [6.109, 1.302, 10.021], [0.152, 10.073, 6.304], [8.649, 4.312, 11.997], [5.259, 4.103, 11.343], [8.408, 1.641, 6.009], [4.251, 2.934, 7.453], [5.741, 6.997, 7.68], [4.294, 10.368, 9.983], [5.97, 5.375, 7.601], [7.142, 5.053, 6.537], [6.889, 6.134, 11.4], [5.689, 0.572, 6.271], [8.088, 7.968, 7.134], [10.138, 7.206, 8.569], [10.44, 1.64, 10.981], [2.738, 4.638, 11.001], [5.804, 5.336, 10.456], [8.391, 1.663, 7.644], [4.449, 1.57, 10.028], [6.766, 9.087, 9.12], [2.854, 0.858, 6.316], [1.548, 0.157, 5.644], [4.211, 0.313, 5.601], [1.208, 0.987, 10.155], [0.402, 7.082, 10.007], [0.267, 4.944, 13.306], [4.56, 6.333, 10.157], [9.709, 8.762, 13.313], [0.437, 3.018, 11.669], [4.683, 4.481, 7.154], [0.079, 9.445, 12.199], [5.927, 9.46, 13.106], [5.636, 0.443, 13.644], [9.287, 2.168, 9.976], [3.076, 2.492, 6.392], [9.913, 5.672, 14.468], [10.456, 5.69, 10.761], [6.43, 4.784, 9.036], [0.173, 8.437, 10.894], [9.149, 4.119, 8.049], [7.632, 5.391, 12.638], [2.651, 0.53, 7.927], [3.098, 6.945, 12.289], [9.586, 7.378, 7.035], [9.504, 0.503, 5.61], [8.792, 3.213, 5.61], [6.974, 1.133, 5.42], [3.735, 2.078, 11.403], [6.045, 9.573, 6.765], [3.751, 3.655, 11.824], [5.433, 1.809, 7.307], [8.686, 4.574, 6.555], [0.461, 1.066, 14.843], [9.413, 1.281, 15.338], [10.262, 4.491, 11.848], [1.196, 0.878, 8.561], [8.458, 2.204, 14.445], [10.424, 8.464, 6.138], [8.407, 2.662, 18.931], [8.715, 10.381, 15.635], [2.836, 3.19, 16.43], [6.564, 9.295, 18.262], [10.046, 1.416, 20.641], [1.624, 1.519, 16.622], [4.716, 8.022, 18.726], [6.568, 7.73, 16.914], [4.055, 4.422, 15.151], [9.922, 3.911, 18.304], [9.897, 9.362, 18.338], [4.731, 0.902, 15.311], [6.546, 5.195, 22.029], [1.351, 2.743, 18.613], [4.798, 9.147, 22.394], [4.698, 2.739, 18.72], [4.798, 7.779, 20.923], [0.972, 5.273, 18.131], [3.042, 3.944, 20.443], [6.546, 6.663, 20.635], [10.05, 3.944, 20.446], [10.046, 5.193, 22.032], [3.044, 1.415, 20.638], [7.278, 3.597, 15.214], [4.793, 3.898, 22.394], [1.299, 9.144, 22.395], [6.638, 4.722, 13.677], [10.045, 6.663, 20.639], [3.07, 8.177, 16.762], [1.298, 3.897, 22.406], [1.295, 1.086, 22.456], [8.296, 1.09, 22.455], [5.283, 2.758, 15.057], [8.292, 6.342, 22.453], [6.553, 3.942, 20.446], [4.797, 1.088, 22.448], [7.075, 2.552, 16.991], [4.797, 2.529, 20.922], [6.554, 9.192, 20.44], [1.33, 6.98, 17.005], [1.296, 7.778, 20.92], [1.295, 6.34, 22.453], [8.297, 7.78, 20.921], [2.935, 4.21, 18.271], [8.292, 5.077, 18.14], [7.16, 8.869, 14.046], [10.043, 7.957, 17.026], [1.154, 10.442, 17.788], [10.046, 10.44, 22.026], [3.105, 9.435, 18.341], [8.223, 0.124, 18.201], [8.617, 6.475, 13.536], [3.048, 6.664, 20.639], [6.548, 10.444, 22.025], [10.048, 9.193, 20.439], [4.965, 10.488, 18.87], [6.486, 4.1, 18.291], [8.256, 8.152, 18.883], [1.295, 2.531, 20.93], [8.298, 2.533, 20.928], [3.045, 10.44, 22.025], [8.301, 3.898, 22.404], [1.407, 8.094, 18.817], [9.839, 2.105, 16.79], [3.045, 5.193, 22.03], [6.55, 1.415, 20.635], [5.877, 4.874, 16.386], [4.798, 6.34, 22.456], [8.3, 9.147, 22.396], [4.821, 6.793, 16.995], [3.045, 9.192, 20.438], [4.785, 5.31, 18.551], [8.459, 8.101, 13.635], [8.998, 4.758, 15.432], [4.507, 1.286, 18.295], [8.315, 6.911, 17.426], [2.789, 0.704, 14.88], [3.495, 0.783, 17.236], [3.059, 8.965, 12.153], [1.598, 0.31, 14.019], [4.59, 8.62, 13.298], [6.099, 10.241, 16.285], [8.164, 1.643, 17.777], [4.038, 7.202, 13.524], [3.04, 5.588, 16.74], [4.384, 6.398, 14.782], [7.323, 9.82, 15.375]]}, "run_times": ["melt and quench of 2 cells with the learned potential PET-MAD, 64 runs (159 atoms): 2,230 to 5,603 s each on 4 vCPUs (AMD EPYC, Intel Xeon).", "r²SCAN relaxation, 128 runs (159 atoms): 107 to 1,411 s each on 16 vCPUs (AMD EPYC, Intel Xeon).", "HSE06 single point, 4 runs (159 atoms): 487 to 757 s each on 16 vCPUs (AMD EPYC, Intel Xeon)."]}